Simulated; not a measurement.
{"formula": "LiNbO2", "space_group": "P6_3/mmc", "property": "band gap under pressure", "method": {"name": "r²SCAN, from cells of slightly less and more volume with the shape and atoms relaxed, at 0 K", "program": "dft", "known_error": "In our tests of r²SCAN on nine mostly stiff crystals without moments, the gap's dE/d ln V was on average 1.0 eV from the measured one and its dE/dP 7 meV per GPa, though a soft crystal's error per GPa can be many times that."}, "notes": ["The remaining notes are on the crystal's structure and ground state.", "The gap in r²SCAN is typically 20 to 30% too narrow, by our tests."], "caution": "Some of these results are doubtful; see the notes after them.", "structure": {"cell": {"a": 2.903, "c": 10.436}, "sites": [["Li", "2a", 0, 0, 0], ["Nb", "2c", "1/3", "2/3", 0.25], ["O", "4f", "1/3", "2/3", 0.6232]], "relaxed_in": "r²SCAN", "starting_structure": "a measured one from the Crystallography Open Database"}, "values": {"gap_slope_with_pressure_meV_per_GPa": 5.4, "gap_slope_with_log_volume_eV": -0.86, "least_direct_gap_slope_with_log_volume_eV": -0.86, "hydrostatic_bulk_modulus_GPa": 158}, "ground_state": {"method": "r²SCAN", "program": "dft", "energy_above_hull_meV_per_atom": 0, "band_gap_eV": 1.84, "magnetic_order": "none"}, "notes_on_the_results": {"notes": ["With 2% less and more volume (steps of 0.02 in ln V), and the shape and atoms relaxed, the pressure changes by +3.31 and −3.02 GPa, which is a bulk modulus of 158 GPa. Each 1% of volume changes a by 0.24% and c by 0.52%.", "The r²SCAN gap changes by +17 meV when squeezed and by −17 meV when stretched, so dE/d ln V is −0.86 eV and dE/dP is 5.4 meV per GPa.", "The gap stays direct, so the least direct gap has nearly the same slope.", "A slope of under 1 eV in the volume is within the method's error, so even its sign is unsure."]}, "run_times": {"this_property": ["r²SCAN relaxation in a fixed cell, 5 runs (8 atoms, 676 k-points): from 10 s (1 step) to 22 s (3 steps) on 4 vCPUs (Intel Xeon), summing to 79 s.", "r²SCAN single point with band energies, 3 runs (8 atoms, 192 k-points, bands at 46 k-points): 7 to 9 s each on 4 vCPUs (Intel Xeon), summing to 24 s.", "Together these used 6.9 vCPU-minutes."]}}